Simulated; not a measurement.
{"formula": "Y3Ni4", "space_group": "Immm", "property": "optical response and colour of a metal", "method": {"name": "r²SCAN", "program": "dft", "known_error": "In our tests on 21 metals, its reflectance near 633 nm missed the measured one by 4 percentage points in the median, but by 19 to 28 in copper, TiN and AuAl₂, and in an earlier test by 38 in VN."}, "notes": ["The spectrum is that of independent particles, without local fields or spin–orbit coupling. The free electrons' damping isn't calculated, but taken as 0.1 eV. The transitions between bands are smeared by 0.1 eV, and their lifetimes, which would smooth peaks and dips, are left out.", "A reflectance is a flat surface's at normal incidence, and the colour is that of its mirror reflection in daylight. They and ε are means over polarisations. The film is free-standing and has that mean ε, and the sunlight is AM1.5G. The sphere is far smaller than the wavelength, and a value for a range is a mean over photon energy.", "The lowest plasmon is taken as the first energy at which ε₁ rises through zero with an ε₂ under 2, or under 5 if that zero is sharp. The strongest peak of energy loss can lie far higher. Over 8 eV ε₁ often grazes zero, so the plasmon can be many eV wide, and another zero could have counted. Its energy hasn't been tested against measurement."], "caution": "The crystal's structure or ground state is in some doubt; see the notes after the results.", "values": {"unscreened_plasma_energy_of_free_electrons_eV": 3.19, "least_unscreened_plasma_energy_over_polarisations_eV": 1.95, "polarisation_of_plasmon_and_onset": "along a", "lowest_plasmon_eV": 8.93, "interband_onset_eV": null, "reflectance_percent": {"450 nm": 57, "550 nm": 59, "633 nm": 61, "650 nm": 61}, "permittivity_at_633_nm": {"ε1": -5.0, "ε2": 25}, "interband_ε2": {"0.5 eV": 60, "0.75 eV": 40, "1 eV": 33, "1.25 eV": 30, "1.5 eV": 28, "2 eV": 24, "3 eV": 12, "5 eV": 4.9}, "plasmonic_quality_−ε1/ε2_at_633_nm": 0.2, "colour_CIELAB": {"L*": 81, "a*": 1, "b*": 2, "C*": 2}, "sunlight_absorbed_by_an_opaque_piece_percent": 40, "daylight_through_a_10_nm_film_percent": 21, "width_of_hyperbolic_range_eV": 0.0, "absorption_of_a_small_sphere_in_water_um2_per_um3": {"400 to 700 nm": 15, "700 to 1350 nm": 4.8}, "mean_interband_ε2_from_800_to_2500_nm": 36}, "structure": {"cell": {"a": 3.89, "b": 3.935, "c": 17.2}, "sites": [["Y", "2a", 0, 0, 0], ["Y", "4j", 0.5, 0, 0.3167], ["Ni", "4i", 0, 0, 0.434], ["Ni", "4j", 0.5, 0, 0.1401]], "relaxed_in": "r²SCAN", "starting_structure": "a guess, made by putting other elements into another crystal's structure, and relaxing or resizing it with learned potentials"}, "ground_state": {"method": "r²SCAN", "program": "dft", "energy_above_hull_meV_per_atom": 8, "magnetic_order": "none"}, "notes_on_the_results": {"notes": ["The free electrons' plasma energy is 3.19 eV (3.9 along a, 3.4 along b and 2.0 along c). The plasmon is given for light polarised along a, where the crystal conducts best. That polarisation's ε₁ first rises through zero at 1.10 eV, but with an ε₂ of 20 that is too damped to count as a plasmon. The lowest zero that is sharp, or has little loss, is the plasmon at 8.93 eV.", "For light polarised along a, the ε₂ of the transitions between bands is already over 1 at 0.3 eV, the lowest energy that is looked at, so no onset is given. A clear window, in which it stays under 1 just above the plasmon, is looked for only where the plasmon lies under 5 eV.", "At 633 nm, by axis, ε is −1.5 + 21i along a, −12 + 28i along b and −1.6 + 27i along c. Depending on the polarisation, it reflects 56% along a, 68% along b and 59% along c, a contrast of 12 points.", "The absorption of a small sphere of it in water has no strong, clear peak between 0.5 and 5 eV, but rises to 105 μm² per μm³ by 5 eV. The sphere's plasmon needs ε₁ near −3.5 and a small ε₂.", "From 1.38 eV to 1.86 eV, ε₁ is negative for one polarisation and positive for another, and that is the widest of several such stretches. But to count as hyperbolic it has to be larger in size than ε₂ in both, and no such range is 0.05 eV wide. Within that stretch it comes nearest at 1.74 eV, where ε is 1.9 + 24i along a, −3.0 + 34i along b and 0.95 + 28i along c.", "The remaining notes are on the crystal's structure and ground state.", "Learned potentials relaxed some other structures of this formula and put them higher, and DFT didn't calculate them, so one may still be lower."]}, "run_times": {"this_property": ["r²SCAN single point with independent-particle optics (7 atoms, 512 k-points, 128 bands, k·p interpolation between the k-points): 2.2 min on 4 vCPUs (AMD EPYC)."]}}